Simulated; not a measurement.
{"formula": "La2AgAlS5", "space_group": "Cmc2_1", "property": "Pockels effect", "method": {"name": "r²SCAN perturbation theory for χ⁽²⁾, the Raman tensors, the Born charges and the vibrations at Γ, in a clamped cell at 0 K and at low optical frequency", "program": "The DFT code, with our own scripts for combining those by Veithen, Gonze and Ghosez's formula", "known_error": "In our tests on ten bulk crystals with gaps over 1.5 eV in r²SCAN, a main entry was typically 16% from the measured one and 0.6 to 1.3 times it, but three or four times off against films of AlN and GaN, and other entries were rougher."}, "notes": ["r is in Voigt's notation, with x, y and z along a, b and c. Symmetry gives the entries that aren't listed, and all change sign in the inverted crystal.", "Each largest value is over all polarisations of the light and directions of the field. The field's sense, which isn't given, is the one that makes r positive, and its parts' signs follow that.", "A field E changes the refractive index n by −n³rE/2.", "The remaining notes are on the crystal's structure and ground state.", "r²SCAN puts Cu's and Ag's filled d levels too high, so such a compound's gap is typically 0.6 to 1.1 eV too narrow, and can close."], "structure": {"cell": {"a": 3.964, "b": 17.473, "c": 11.483}, "sites": [["Ag", "4a", 0, 0.2247, 0], ["La", "4a", 0, 0.1217, 0.3403], ["La", "4a", 0, 0.1279, 0.7221], ["Al", "4a", 0, 0.4332, 0.5742], ["S", "4a", 0, 0.0417, 0.9756], ["S", "4a", 0, 0.293, 0.3481], ["S", "4a", 0, 0.3189, 0.6644], ["S", "4a", 0, 0.3673, 0.0259], ["S", "4a", 0, 0.4975, 0.7458]], "relaxed_in": "r²SCAN", "starting_structure": "a calculated one from the Alexandria database"}, "values": {"largest_r_pm_per_V": 1.56, "largest_n3r_pm_per_V": 28.5, "largest_n3r_over_the_permittivity_along_the_field_pm_per_V": 1.5, "of_the_largest_r": {"light_polarised": "at θ = 51° from z and φ = 90° from x", "field": "at θ = 48° from z and φ = 90° from x", "electrons_part_pm_per_V": 0.8, "ions_part_pm_per_V": 0.76, "clamped_permittivity_along_the_field": 18.9, "vibrations_that_give_most": [{"frequency_cm-1": 205, "part_pm_per_V": 1.03, "kinetic_energy": "87% on S and 12% on La"}]}, "r_pm_per_V": {"r23": 1.26, "r42": 1.17, "r33": 0.75, "r13": 0.48, "r51": 0.1}, "electrons_parts_pm_per_V": {"r23": 0.71, "r42": 0.71, "r33": -0.01, "r13": -0.05, "r51": -0.05}, "ions_parts_pm_per_V": {"r23": 0.55, "r42": 0.46, "r33": 0.76, "r13": 0.53, "r51": 0.15}, "refractive_indices_for_light_polarised": {"along a": 2.656, "along b": 2.635, "along c": 2.634}}, "ground_state": {"method": "r²SCAN", "program": "dft", "energy_above_hull_meV_per_atom": 48, "magnetic_order": "none"}, "notes_on_the_results": {"notes": ["The electrons' response keeps r²SCAN's own gap, which is about 1.7 eV on its k-mesh, though a mesh can miss the band edges. The cell is clamped, as above its acoustic resonances, so the part that a piezoelectric strain adds is left out.", "The product n³r is largest for about the same light and field as r.", "The ratio of n³r to the clamped permittivity along the field is largest for about the same light and field as r."]}, "run_times": {"this_property": ["r²SCAN DFPT Raman tensors and χ⁽²⁾ with their ground state (18 atoms, 24 k-points, 162-point k-mesh for the density and further k-points of its own for the field's response): 7.0 min on 16 vCPUs (Intel Xeon).", "r²SCAN DFPT Γ-point phonons, permittivity and Born charges with their ground state (18 atoms, 40 k-points, further k-points of its own for the field's response): 72 s on 16 vCPUs (AMD EPYC).", "Together these used 2.2 vCPU-hours."]}}